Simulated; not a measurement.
{"formula": "Sc6MnZn5", "space_group": "Immm", "property": "relaxed structure and formation energy", "method": {"name": "r²SCAN", "program": "dft", "known_error": "On magnetic metals in our tests, it missed measured formation enthalpies by 0.08 eV per atom and volumes by 2% on average. Its competing phases and elements may have used any of our builds. Put on one zero, their energies agreed within 0.13 meV per atom in nine of ten, but about one magnetic run in fifty ended in another state."}, "notes": ["A learned potential took the relaxation's first steps, and DFT finished it. No distortion of lower symmetry was looked for, except any that an order of spins or orbitals brings, so the crystal may be unstable against one.", "The hull is built from a list of measured and predicted phases of these elements, in the same method. Most of those were relaxed by a learned potential and then loosely by DFT, which in a few left the potential's cell as it was.", "In our tests the cohesive energies of 22 transition metals missed by 0.4 eV per atom on average, and a compound carries its elements' errors in proportion.", "The states at the Fermi level are averaged over about 0.1 eV.", "A label such as Sc1 counts that element's sites, in the structure's order.", "The formation energy is relative to hcp Sc (ferromagnetic in r²SCAN, unlike the real metal; the moments lower that metal by about 40 meV per Sc atom), antiferromagnetic δ-Mn (lower in r²SCAN than its usual form) and hcp Zn.", "Our list of phases has no other structure of this formula, so none was compared.", "r²SCAN can give a metal moments that are too large, or that the real one lacks, and can choose the wrong order."], "values": {"formation_energy_eV_per_atom": -0.331, "energy_above_hull_meV_per_atom": 28, "cohesive_energy_eV_per_atom": 3.23, "band_gap_eV": 0.0, "states_at_fermi_level_per_eV_per_atom": 0.84, "unenhanced_sommerfeld_coefficient_mJ_per_K2_per_mol_of_atoms": 1.98, "density_g_per_cm3": 4.82, "volume_Å3_per_atom": 18.7, "magnetic_order": "ferromagnetic", "kind_of_order_is_decided_in_this_method": true, "net_moment_μB_per_formula_unit": 2.92, "dimensions_of_bonding": 3, "is_polar": false, "nearest_neighbours_Å": {"Sc–Zn": 2.84, "Sc–Mn": 2.91}, "neighbours": {"Sc1": "6 Zn (2 at 2.84 and 4 at 2.87 Å), 2 Mn at 2.91 Å and 6 Sc (1 at 3.28, 4 at 3.36 and 1 at 3.43 Å)", "Sc2": "7 Zn at 2.88 to 2.95 Å, 1 Mn at 2.94 Å and 6 Sc at 3.29 to 3.39 Å", "Mn": "8 Sc (4 at 2.91 and 4 at 2.94 Å) and 6 Zn (4 at 3.27 and 2 at 3.36 Å)", "Zn1": "8 Sc (4 at 2.87 and 4 at 2.92 Å), 4 Zn at 3.33 Å and 2 Mn at 3.36 Å", "Zn2": "8 Sc (2 at 2.84, 4 at 2.90 and 2 at 2.95 Å) and 2 Mn at 3.27 Å", "Zn3": "8 Sc (2 at 2.87, 4 at 2.88 and 2 at 2.89 Å) and 6 Zn (2 at 3.33, 2 at 3.36 and 2 at 3.42 Å)"}, "lowest_mixture_of_other_formulas": [{"formula": "ScZn", "space_group": "Pm-3m", "share_of_atoms": 0.75, "formation_energy_eV_per_atom": -0.407, "structure_is_from": "the Materials Project"}, {"formula": "ScMn2", "space_group": "Fd-3m", "share_of_atoms": 0.125, "formation_energy_eV_per_atom": -0.138, "structure_is_by_analogy": true}, {"formula": "Sc2Zn", "space_group": "Pnma", "share_of_atoms": 0.125, "formation_energy_eV_per_atom": -0.295, "structure_is_from": "OQMD"}], "energy_above_that_mixture_meV_per_atom": 28}, "structure": {"cell": {"a": 4.71, "b": 6.712, "c": 14.194}, "sites": [["Sc", "4g", 0, 0.2556, 0], ["Sc", "8l", 0, 0.2475, 0.331], ["Mn", "2b", 0, 0.5, 0.5], ["Zn", "2c", 0.5, 0.5, 0], ["Zn", "4i", 0, 0, 0.1595], ["Zn", "4j", 0.5, 0, 0.3342]], "relaxed_in": "r²SCAN", "before_relaxation": {"source": "a calculated one from the Alexandria database", "space_group": "Immm", "cell": {"a": 4.677, "b": 6.689, "c": 13.993}, "sites": [["Sc", "4g", 0, 0.2327, 0], ["Sc", "8l", 0, 0.2595, 0.3405], ["Mn", "2b", 0, 0.5, 0.5], ["Zn", "2c", 0.5, 0.5, 0], ["Zn", "4i", 0, 0, 0.1698], ["Zn", "4j", 0.5, 0, 0.3334]]}}, "run_times": {"relaxation_and_ground_state": ["The learned potential PET-OMat, first guess at the structure, which DFT may not use (12 atoms): 9 s on 4 vCPUs (AMD EPYC).", "r²SCAN single point, 2 runs (12 atoms, spin-polarised): 18 s (144 k-points, light settings) and 19 s (48 k-points) on 4 vCPUs (AMD EPYC).", "r²SCAN single point, 12 runs (spin-polarised): from 12 s (12 atoms, 192 k-points, light settings) to 97 s (48 atoms, 144 k-points) on 16 vCPUs, summing to 6.5 min.", "r²SCAN relaxation, 2 runs (spin-polarised): 30 s (12 atoms, 200 k-points, 7 steps) and 42 s (24 atoms, 120 k-points, 4 steps) on 16 vCPUs (AMD EPYC).", "r²SCAN single point with band energies (12 atoms, 576 k-points, bands at 175 k-points, spin-polarised): 38 s on 16 vCPUs (AMD EPYC).", "Together these used 2.3 vCPU-hours."]}}